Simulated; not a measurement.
{"formula": "AuSe", "space_group": "C2/m", "property": "Seebeck coefficient against doping and temperature", "of": {"carriers": "holes"}, "method": {"name": "Boltzmann equation at a constant relaxation time, on r²SCAN's bands with spin–orbit coupling and without rVV10", "program": "The DFT code and BoltzTraP2 26.3.1", "known_error": "In our tests on six undoped semimetals at 300 K, it had the wrong sign in four, and missed the measured coefficients by 9 to 177 μV/K. In later tests with the DFT code on ScAs and WSi₂, whose bands overlap by over 1 eV, it had the right signs, and missed their small coefficients by up to 7 μV/K. Our only test on a doped crystal whose bands overlap by over 0.1 eV in r²SCAN was Cu₃SbSe₄, which is really a semiconductor, and there it missed measured coefficients by up to 340 μV/K. Our checks add no k-points between the lines that a note describes, so a value can occasionally be off by several times what they show, above all where many bands cross near an edge, as in a supercell."}, "notes": ["Each mass is that of one parabolic band with as many holes and the same conductivity or Seebeck coefficient. Those are of the holes alone, and count the undoped crystal's own among them.", "While one sign of carrier conducts, the coefficient depends on how the relaxation time changes with energy, and not on its length. The second set of values has scattering in proportion to the density of states, which in doped crystals missed measurements by more, nearly always falling short, and sometimes had the wrong sign. Among undoped semimetals it had the measured sign in CoSi, NbP, NbAs, TaAs and ScAs, but on r²SCAN's bands not in Fe₂VAl.", "Doping only moves the Fermi level in the static crystal's bands, which is crude at 10²¹ per cm³. Phonon drag and polarons are left out, and whether the crystal can be so doped or so heated isn't calculated."], "caution": "Some of these results are doubtful; see the notes after them.", "values": {"net_doping_per_cm3": [1e+18, 1e+19, 1e+20, 1e+21], "seebeck_coefficient_microvolt_per_K": {"300 K": [-4, -4, -4, 1], "600 K": [-12, -12, -11, 6], "900 K": [-20, -20, -17, 10]}, "seebeck_coefficient_with_scattering_by_density_of_states_microvolt_per_K": {"300 K": [-18, -18, -16, 0], "600 K": [-22, -22, -23, -12], "900 K": [-26, -26, -27, -25]}, "seebeck_coefficient_by_axis_microvolt_per_K": {"best conducting": {"300 K": [-3, -3, -3, 5], "600 K": [-11, -10, -10, 13], "900 K": [-19, -19, -18, 19]}, "second": {"300 K": [-5, -5, -5, -4], "600 K": [-14, -13, -12, -3], "900 K": [-21, -21, -18, -1]}, "third": {"300 K": [7, 7, 10, null], "600 K": [null, null, null, null], "900 K": [null, null, null, null]}}, "conductivity_over_relaxation_time_1e18_per_ohm_m_s": {"300 K": [62, 62, 62, 56], "600 K": [64, 64, 63, 59], "900 K": [66, 66, 65, 62]}, "conductivity_over_relaxation_time_by_axis_1e18_per_ohm_m_s": {"best conducting": {"300 K": [96, 96, 95, 84], "600 K": [97, 97, 96, 89], "900 K": [100, 100, 98, 95]}, "second": {"300 K": [90, 90, 89, 83], "600 K": [93, 93, 91, 86], "900 K": [97, 97, 96, 90]}, "third": {"300 K": [0.63, 0.64, 0.65, null], "600 K": [0.69, 0.69, 0.7, null], "900 K": [0.8, 0.8, null, null]}}, "undoped_seebeck_coefficient_microvolt_per_K": {"300 K": -4, "600 K": -12, "900 K": -20}, "undoped_seebeck_coefficient_with_scattering_by_density_of_states_microvolt_per_K": {"300 K": -18, "600 K": -22, "900 K": -26}, "undoped_seebeck_coefficient_by_axis_microvolt_per_K": {"best conducting": {"300 K": -3, "600 K": -11, "900 K": -19}, "second": {"300 K": -6, "600 K": -14, "900 K": -21}, "third": {"300 K": 7, "600 K": null, "900 K": null}}, "undoped_conductivity_over_relaxation_time_1e18_per_ohm_m_s": {"300 K": 62, "600 K": 64, "900 K": 66}, "undoped_conductivity_over_relaxation_time_by_axis_1e18_per_ohm_m_s": {"best conducting": {"300 K": 96, "600 K": 97, "900 K": 100}, "second": {"300 K": 90, "600 K": 93, "900 K": 97}, "third": {"300 K": 0.63, "600 K": 0.69, "900 K": 0.8}}, "undoped_carriers_of_each_sign_per_cm3": {"300 K": 4e+20, "600 K": 4.3e+20, "900 K": 4.7e+20}, "fermi_level_below_the_valence_band_top_eV": {"300 K": [0.36, 0.36, 0.38, 0.56], "600 K": [0.36, 0.36, 0.38, 0.56], "900 K": [0.35, 0.36, 0.38, 0.55]}, "conductivity_mass_in_electron_masses": {"300 K": [0.43, 0.44, 0.44, 0.58], "600 K": [0.45, 0.45, 0.46, 0.6], "900 K": [0.48, 0.48, 0.49, 0.64]}, "seebeck_mass_in_electron_masses": {"300 K": [0.59, 0.6, 0.62, 0.54], "600 K": [0.56, 0.56, 0.57, 0.6], "900 K": [0.57, 0.57, 0.58, 0.67]}, "highest_power_factor_over_relaxation_time_1e10_W_per_m_K2_s": {"300 K": null, "600 K": 0.18, "900 K": 0.6}, "doping_at_that_power_factor_per_cm3": {"300 K": null, "600 K": 1e+21, "900 K": 1e+21}, "seebeck_coefficient_at_that_power_factor_microvolt_per_K": {"300 K": null, "600 K": 6, "900 K": 10}, "overlap_of_these_bands_eV": 0.61}, "structure": {"cell": {"a": 12.225, "b": 3.725, "c": 8.444, "beta": 102.21}, "sites": [["Au", "4i", 0.037, 0, 0.2963], ["Au", "4i", 0.3501, 0, 0.9879], ["Se", "4i", 0.3253, 0, 0.6936], ["Se", "4i", 0.3988, 0, 0.2824]], "relaxed_in": "r²SCAN+rVV10", "starting_structure": "a measured one from the Crystallography Open Database"}, "ground_state": {"method": "r²SCAN+rVV10", "program": "dft", "energy_above_hull_meV_per_atom": 0, "magnetic_order": "none"}, "notes_on_the_results": {"notes": ["The undoped crystal's own electrons and holes change the coefficient by 10 μV/K or more up to 10²¹ per cm³ at 300 K, up to 10²¹ at 600 K and up to 10²¹ at 900 K, and the second set's often at heavier doping and lower temperature too. Those values, of which some even have their sign reversed, hang on the overlap, and on giving electrons and holes the same relaxation time. r²SCAN can close a real gap. HSE06 gives these bands no gap.", "The bands have an overlap of 0.61 eV, against an overlap of 0.62 eV without spin–orbit coupling. A narrow gap or an overlap can change much with the method, and these results with it.", "Within 0.3 eV of their top, the valence bands have maxima at the zone-boundary point k = (0, 0, 0.5) (one valley). Here k is in the reciprocal axes of the conventional cell. Valleys with a barrier of under 15 meV between them count as one. Where two bands cross, the interpolation can make the crossing look like a valley.", "The sums count the calculated bands' states within 1.2 eV of the band edges, with BoltzTraP2's limit on the Fermi function's argument (fd._FD_XMAX) set to 60. For the second set, our script finds the mean squared velocity at each energy in bins of 0.005 meV, on up to eight randomly shifted k-meshes.", "BoltzTraP2 interpolated the bands from 5,195 k-points that symmetry leaves distinct, and misses further points near the edges by about 1 meV. The crystal's lattice planes lie up to 8.3 Å apart, so each k-point near a band edge was put on a line of 16 across the zone, at right angles to those planes. As a check, the sums were repeated with lines of half as many, and with a Fourier series that is smoother from one line to the next, and on a coarser mesh of the interpolated bands, each time with other random shifts. That changes the given tables of Seebeck coefficients and conductivities by 5% or less, with a coefficient's size taken as at least 86 μV/K and at most 500. Any that it changes by over 5%, or doesn't give, is null, as is an axis's coefficient wherever its conductivity is. So is any mass or power factor that rests on one, or itself changes by over 10%, or whose best doping isn't settled.", "If the real crystal has a gap, even HSE06 may leave it too narrow or closed, since the structure was relaxed without one, which can move the bonds that set it.", "The undoped values hang on the overlap, and the coefficient above all on the assumption that electrons and holes have the same relaxation time.", "The values without an axis are for grains of all orientations side by side. In so low a symmetry the axes are the conductivity's principal ones, which are found anew at each doping and temperature. It can conduct under 5% as well along the third as it does at best, so the coefficient there is of little use, and a few carriers of the other sign can set it.", "The highest power factor is sought among the dopings of 10¹⁷ to 10²¹ per cm³ that give the coefficient the carriers' own sign, and leave the Fermi level within 0.5 eV of the overlap. At 600 and 900 K it is still rising at one of those limits. At 600 and 900 K its coefficient is under 100 μV/K in size, so the carriers' own conduction of heat would leave a poor thermoelectric."]}, "run_times": {"this_property": ["r²SCAN single point (8 atoms, 60 k-points): 8 s on 4 vCPUs (AMD EPYC).", "r²SCAN single point (8 atoms, 480 k-points): 13 s on 16 vCPUs (AMD EPYC).", "r²SCAN single point with band energies (8 atoms, 240 k-points, bands at 314 k-points): 16 s on 16 vCPUs (AMD EPYC).", "r²SCAN single point with band energies, 2 runs (8 atoms, 240 k-points): 19 s (bands at 30 k-points) and 21 s (bands at 15 k-points) on 4 vCPUs (AMD EPYC).", "r²SCAN+SOC single point with band energies, 5 runs (8 atoms, 375 k-points): from 32 s (bands at 60 k-points) to 73 s (bands at 268 k-points) on 16 vCPUs (AMD EPYC), summing to 3.9 min.", "r²SCAN+SOC single point with band energies, 19 runs (8 atoms, 375 k-points): from 48 s to 4.6 min (both of those: bands at 240 k-points) on 16 vCPUs (Intel Xeon), summing to 41 min.", "BoltzTraP2, band interpolation and Boltzmann transport, 4 runs (8 atoms, 8 bands): from 1.9 min (2,603 irreducible k-points) to 9.2 min (5,195 irreducible k-points) on 16 vCPUs, summing to 25 min.", "BoltzTraP2, band interpolation and search for valleys (8 atoms, 8 bands, 644 irreducible k-points): 26 s on 4 vCPUs (AMD EPYC).", "Together these used 19 vCPU-hours."]}}